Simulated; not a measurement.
{"formula": "Fe2Pd6Al", "space_group": "Fmmm", "property": "relaxed structure and formation energy", "method": {"name": "r²SCAN", "program": "dft", "known_error": "On magnetic metals in our tests, it missed measured formation enthalpies by 0.08 eV per atom and volumes by 2% on average. Its competing phases and elements may have used any of our builds. Put on one zero, their energies agreed within 0.13 meV per atom in nine of ten, but about one magnetic run in fifty ended in another state."}, "notes": ["The hull is built from a list of measured and predicted phases of these elements, in the same method. Most of those were relaxed by a learned potential and then loosely by DFT, which in a few left the potential's cell as it was.", "In our tests the cohesive energies of 22 transition metals missed by 0.4 eV per atom on average, and a compound carries its elements' errors in proportion.", "The states at the Fermi level are averaged over about 0.1 eV.", "A label such as Pd1 counts that element's sites, in the structure's order.", "The formation energy is relative to ferromagnetic bcc Fe, fcc Pd (ferromagnetic in r²SCAN, unlike the real metal; the moments lower that metal by about 10 meV per Pd atom) and fcc Al.", "Our list of phases has no other structure of this formula, so none was compared.", "r²SCAN puts the magnetic metals Cr, Fe and Co too low in energy beside many of their compounds, so one that has been made can seem unstable, most of all where that element is among its competing phases. In our tests, the formation energies of CoSb, Co₂P, Zr₂Co, HfCo₂, FeGe, FeSi and Cr₃Si lay about 0.1 to 0.2 eV per atom above measured ones, but those of Pt's alloys with Cr or Fe (CrPt₃, FePt, FePt₃ and Fe₃Pt) lay about as far below.", "r²SCAN can give a metal moments that are too large, or that the real one lacks, and can choose the wrong order."], "values": {"formation_energy_eV_per_atom": -0.364, "energy_above_hull_meV_per_atom": 20, "cohesive_energy_eV_per_atom": 4.53, "band_gap_eV": 0.0, "states_at_fermi_level_per_eV_per_atom": 0.47, "unenhanced_sommerfeld_coefficient_mJ_per_K2_per_mol_of_atoms": 1.11, "density_g_per_cm3": 10.0, "volume_Å3_per_atom": 14.35, "magnetic_order": "ferromagnetic", "kind_of_order_is_decided_in_this_method": true, "net_moment_μB_per_formula_unit": 7.91, "dimensions_of_bonding": 3, "is_polar": false, "nearest_neighbours_Å": {"Fe–Pd": 2.57, "Pd–Al": 2.57}, "neighbours": {"Fe": "8 Pd (4 at 2.57 and 4 at 2.58 Å), 2 Fe at 2.92 Å and 2 Al at 2.94 Å [distorted cuboctahedron]", "Pd1": "2 Al at 2.57 Å, 2 Fe at 2.58 Å and 9 Pd at 2.85 to 3.04 Å", "Pd2": "1 Al at 2.57 Å, 3 Fe (2 at 2.57 and 1 at 2.58 Å) and 9 Pd at 2.84 to 3.06 Å", "Al": "8 Pd at 2.57 Å and 4 Fe at 2.94 Å [distorted cuboctahedron]"}, "lowest_mixture_of_other_formulas": [{"formula": "FePd2", "space_group": "I4/mmm", "share_of_atoms": 0.667, "formation_energy_eV_per_atom": -0.161, "structure_is_from": "Alexandria"}, {"formula": "Pd2Al", "space_group": "Pnma", "share_of_atoms": 0.333, "formation_energy_eV_per_atom": -0.828, "structure_is_from": "the Materials Project"}], "energy_above_that_mixture_meV_per_atom": 20}, "structure": {"cell": {"a": 4.142, "b": 10.018, "c": 12.446}, "sites": [["Fe", "8i", 0, 0, 0.3326], ["Pd", "8h", 0, 0.3483, 0], ["Pd", "16m", 0, 0.1527, 0.166], ["Al", "4a", 0, 0, 0]], "relaxed_in": "r²SCAN", "before_relaxation": {"source": "a calculated one from the Alexandria database", "space_group": "Fmmm", "cell": {"a": 4.254, "b": 9.728, "c": 12.77}, "sites": [["Fe", "8i", 0, 0, 0.3323], ["Pd", "8h", 0, 0.349, 0], ["Pd", "16m", 0, 0.1529, 0.1656], ["Al", "4a", 0, 0, 0]]}}, "notes_on_the_results": {"notes": ["DFT reaches this structure both by itself and after a learned potential has taken the relaxation's first steps. No distortion of lower symmetry was looked for, except any that an order of spins or orbitals brings, so the crystal may be unstable against one."]}, "run_times": {"relaxation_and_ground_state": ["The learned potential PET-OMat, first guess at the structure, which DFT may not use (9 atoms): 9 s on 4 vCPUs (AMD EPYC).", "r²SCAN single point, 13 runs (9 atoms): from 13 s (81 k-points, spin-polarised) to 68 s (375 k-points, spin-polarised, light settings) on 4 vCPUs, summing to 8.2 min.", "r²SCAN single point, 36 runs (spin-polarised): from 7 s (18 atoms, 160 k-points, light settings) to 3.0 min (36 atoms, 384 k-points) on 16 vCPUs (AMD EPYC), summing to 18 min.", "r²SCAN relaxation, 17 runs (spin-polarised): from 14 s (9 atoms, 160 k-points, 7 steps) to 6.7 min (36 atoms, 384 k-points, 5 steps) on 16 vCPUs (AMD EPYC), summing to 16 min.", "r²SCAN single point (9 atoms, 375 k-points, spin-polarised, light settings): 2.9 min on 4 vCPUs (Intel Xeon).", "r²SCAN single point with band energies (9 atoms, 648 k-points, bands at 313 k-points, spin-polarised): 29 s on 16 vCPUs (AMD EPYC).", "Together these used 10 vCPU-hours."]}}